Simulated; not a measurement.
{"formula": "Nb3WS6", "space_group": "P6_322", "property": "relaxed structure and formation energy", "method": {"name": "r²SCAN", "program": "dft", "known_error": "On compounds other than oxides and halides in our tests, it missed measured formation enthalpies by 0.06 eV per atom and volumes by 1.6% on average. Its competing phases and elements may have used any of our builds. Put on one zero, their energies agreed within 0.13 meV per atom in nine of ten, but about one magnetic run in fifty ended in another state."}, "notes": ["A learned potential took the relaxation's first steps, and DFT finished it. No distortion of lower symmetry was looked for, except any that an order of spins or orbitals brings, so the crystal may be unstable against one.", "The values with spin–orbit coupling rest on a further run, with no atom moved and the spins started along c. All the others leave it out.", "The hull is built from a list of measured and predicted phases of these elements, in the same method. Most of those were relaxed by a learned potential and then loosely by DFT, which in a few left the potential's cell as it was.", "In our tests the cohesive energies of 22 transition metals missed by 0.4 eV per atom on average, and a compound carries its elements' errors in proportion.", "A label such as Nb1 counts that element's sites, in the structure's order.", "The formation energy is relative to bcc Nb, bcc W and orthorhombic S₈.", "Our list of phases has no other structure of this formula, so none was compared.", "The magnetic orders were compared without spin–orbit coupling, which is strong on W, and can change which is lowest.", "r²SCAN can give a metal moments that are too large, or that the real one lacks, and can choose the wrong order."], "caution": "Some of these results are doubtful; see the notes after them.", "values": {"formation_energy_eV_per_atom": -1.12, "energy_above_hull_meV_per_atom": 90, "cohesive_energy_eV_per_atom": 5.62, "band_gap_eV": 0.0, "states_at_fermi_level_per_eV_per_atom": 0.18, "unenhanced_sommerfeld_coefficient_mJ_per_K2_per_mol_of_atoms": 0.42, "density_g_per_cm3": 6.12, "volume_Å3_per_atom": 17.77, "magnetic_order": "antiferromagnetic", "kind_of_order_is_decided_in_this_method": true, "net_moment_μB_per_formula_unit": 0.0, "formation_energy_with_spin_orbit_eV_per_atom": -1.116, "band_gap_with_spin_orbit_eV": 0.0, "states_at_fermi_level_with_spin_orbit_per_eV_per_atom": 0.2, "dimensions_of_bonding": 3, "is_polar": false, "nearest_neighbours_Å": {"W–S": 2.42, "Nb–S": 2.48}, "neighbours": {"Nb1": "6 S at 2.49 Å and 6 Nb at 3.34 Å [NbS₆ trigonal prism]", "Nb2": "6 S (3 at 2.48 and 3 at 2.51 Å), 1 W at 3.11 Å and 6 Nb at 3.34 Å [NbS₆ trigonal prism]", "W": "6 S at 2.42 Å and 2 Nb at 3.11 Å [WS₆ octahedron, angles 86 to 94°]", "S": "1 W at 2.42 Å and 3 Nb (1 at 2.48, 1 at 2.49 and 1 at 2.51 Å)"}, "lowest_mixture_of_other_formulas": [{"formula": "Nb2S3", "space_group": "P6_322", "share_of_atoms": 0.75, "formation_energy_eV_per_atom": -1.341, "structure_is_from": "our own calculations"}, {"formula": "WS2", "space_group": "P6_3/mmc", "share_of_atoms": 0.225, "formation_energy_eV_per_atom": -0.907, "structure_is_from": "the Materials Project"}, {"formula": "W", "share_of_atoms": 0.025}], "energy_above_that_mixture_meV_per_atom": 90}, "structure": {"cell": {"a": 5.79, "c": 12.242}, "sites": [["Nb", "2a", 0, 0, 0], ["Nb", "4f", "1/3", "2/3", 0.5038], ["W", "2c", "1/3", "2/3", 0.25], ["S", "12i", 0.0048, 0.336, 0.1288]], "relaxed_in": "r²SCAN", "before_relaxation": {"source": "a guess, made by putting other elements into another crystal's structure, and relaxing or resizing it with learned potentials", "space_group": "P6_322", "cell": {"a": 5.784, "c": 12.159}, "sites": [["Nb", "2a", 0, 0, 0], ["Nb", "4f", "1/3", "2/3", 0.5024], ["W", "2c", "1/3", "2/3", 0.25], ["S", "12i", 0.0015, 0.3341, 0.1296]]}}, "notes_on_the_results": {"notes": ["The states at the Fermi level are averaged over about 0.1 eV. Its bands overlap so little that this average may be what gives it most of them, so they and the Sommerfeld coefficient are only rough.", "Through its 6 S, Nb1 shares edges with 6 Nb, and corners with 6 W. Through its 6 S, Nb2 shares a face with 1 W, edges with 6 Nb, and corners with 3 W. Through its 6 S, W shares faces with 2 Nb, and corners with 12 Nb.", "The relaxed crystal is itself among the listed phases, one built by analogy with a form of CrNb₃S₆.", "It has no gap, as the valence and conduction bands overlap, by at least 0.16 eV.", "With spin–orbit coupling it has no gap, as the valence and conduction bands overlap by at least 0.14 eV. Without it there is none, as they overlap by at least 0.16 eV. The two overlaps come from different k-points, so a change in them needn't all be the coupling's.", "Its bands, in r²SCAN, touch or overlap only slightly, and that functional can close a real gap."]}, "run_times": {"relaxation_and_ground_state": ["The learned potential PET-MAD, first guess at the structure, which DFT may not use (20 atoms): 14 s on 4 vCPUs (AMD EPYC).", "r²SCAN single point, 6 runs (20 atoms): from 18 s (108 k-points, light settings) to 44 s (50 k-points, spin-polarised, light settings) on 4 vCPUs (Intel Xeon), summing to 3.0 min.", "r²SCAN single point, 13 runs (spin-polarised): from 9 s (20 atoms, 108 k-points, light settings) to 4.1 min (40 atoms, 200 k-points) on 16 vCPUs (Intel Xeon), summing to 14 min.", "r²SCAN relaxation, 4 runs (spin-polarised): from 36 s (20 atoms, 147 k-points, 5 steps) to 63 s (40 atoms, 60 k-points, 4 steps) on 16 vCPUs (Intel Xeon), summing to 3.2 min.", "r²SCAN single point with band energies, 3 runs (40 atoms, 200 k-points, spin-polarised): from 2.9 min (bands at 15 k-points) to 5.9 min (bands at 87 k-points) on 16 vCPUs (Intel Xeon), summing to 12 min.", "r²SCAN single point with density of states (40 atoms, 45 k-points, 360-point k-mesh for the density of states, spin-polarised): 2.2 min on 16 vCPUs (Intel Xeon).", "r²SCAN+SOC single point with density of states (40 atoms, 45 k-points, 360-point k-mesh for the density of states): 6.0 min on 16 vCPUs (Intel Xeon).", "r²SCAN+SOC single point with band energies (40 atoms, 45 k-points, bands at 14 k-points): 3.0 min on 16 vCPUs (Intel Xeon).", "Together these used 11 vCPU-hours."]}}